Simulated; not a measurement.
{"formula": "Al3AsSe3", "space_group": "Cm", "property": "band gap under pressure", "method": {"name": "r²SCAN+rVV10, from cells of slightly less and more volume with the shape and atoms relaxed, at 0 K", "program": "dft", "known_error": "In our tests of r²SCAN on nine mostly stiff crystals without moments, the gap's dE/d ln V was on average 1.0 eV from the measured one and its dE/dP 7 meV per GPa, though a soft crystal's error per GPa can be many times that."}, "notes": ["The remaining notes are on the crystal's structure and ground state.", "The gap in r²SCAN+rVV10 is typically 20 to 30% too narrow, by our tests."], "structure": {"cell": {"a": 12.987, "b": 3.879, "c": 6.803, "beta": 99.13}, "sites": [["Al", "2a", 0, 0, 0], ["Al", "2a", 0.2304, 0, 0.7678], ["Al", "2a", 0.4935, 0, 0.5046], ["As", "2a", 0.4221, 0, 0.8142], ["Se", "2a", 0.1805, 0, 0.0788], ["Se", "2a", 0.6808, 0, 0.5493], ["Se", "2a", 0.9248, 0, 0.3109]], "relaxed_in": "r²SCAN+rVV10", "starting_structure": "a calculated one, made by putting other elements into a structure from the Materials Project or the Crystallography Open Database and relaxing it with the learned potential PET-OMat"}, "values": {"gap_slope_with_pressure_meV_per_GPa": -26.6, "gap_slope_with_log_volume_eV": 1.24, "least_direct_gap_slope_with_log_volume_eV": 1.22, "hydrostatic_bulk_modulus_GPa": 46.7}, "ground_state": {"method": "r²SCAN+rVV10", "program": "dft", "energy_above_hull_meV_per_atom": 13, "band_gap_eV": 1.54, "magnetic_order": "none"}, "notes_on_the_results": {"notes": ["With 2% less and more volume (steps of 0.02 in ln V), and the shape and atoms relaxed, the pressure changes by +0.98 and −0.89 GPa, which is a bulk modulus of 46.7 GPa. Each 1% of volume changes a by 0.35%, b by 0.28% and c by 0.34%, and the angles too.", "The r²SCAN+rVV10 gap changes by −27 meV when squeezed and by +22 meV when stretched, so dE/d ln V is 1.24 eV and dE/dP is −26.6 meV per GPa.", "The least direct gap changes by −26 meV when squeezed and by +22 meV when stretched, so its dE/d ln V is 1.22 eV and its dE/dP is −26.1 meV per GPa."]}, "run_times": {"this_property": ["r²SCAN+rVV10 relaxation in a fixed cell, 7 runs (7 atoms, 240 k-points): from 13 s (3 steps) to 40 s (5 steps) on 16 vCPUs, summing to 2.9 min.", "r²SCAN+rVV10 single point with band energies, 3 runs (7 atoms, 60 k-points): from 10 s (bands at 63 k-points) to 17 s (bands at 43 k-points) on 4 vCPUs, summing to 38 s.", "Together these used 49 vCPU-minutes."]}}